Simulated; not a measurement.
{"formula": "Fe4RhIr3", "space_group": "Pmmm", "property": "band gap", "method": {"name": "HSE06, without phonons or spin–orbit coupling", "program": "dft", "known_error": "In our tests HSE06 closed several narrow gaps, of up to 0.3 eV, and an optical one of 0.75 eV. A zero can also be false where the real crystal has a lower symmetry."}, "notes": ["The remaining notes are on the crystal's structure and ground state.", "r²SCAN puts the magnetic metals Cr, Fe and Co too low in energy beside many of their compounds, so one that has been made can seem unstable, most of all where that element is among its competing phases.", "r²SCAN can give a metal moments that are too large, or that the real one lacks, and can choose the wrong order."], "caution": "The crystal's structure or ground state is in some doubt; see the notes after the results.", "structure": {"cell": {"a": 2.994, "b": 4.221, "c": 8.439}, "sites": [["Fe", "1a", 0, 0, 0], ["Fe", "1c", 0, 0, 0.5], ["Fe", "2r", 0, 0.5, 0.2494], ["Rh", "1f", 0.5, 0.5, 0], ["Ir", "1h", 0.5, 0.5, 0.5], ["Ir", "2s", 0.5, 0, 0.2492]], "relaxed_in": "r²SCAN", "starting_structure": "a calculated one from the Alexandria database"}, "values": {"band_gap_eV": 0.0}, "ground_state": {"method": "r²SCAN", "program": "dft", "energy_above_hull_meV_per_atom": 3, "band_gap_eV": 0.0, "band_gap_with_spin_orbit_eV": 0.0, "magnetic_order": "antiferromagnetic"}, "notes_on_the_results": {"notes": ["The valence and conduction bands overlap, by at least 0.63 eV.", "The remaining notes are on the crystal's structure and ground state.", "The crystal's relaxation moved far from the starting structure."]}, "run_times": {"this_property": ["HSE06 single point with band energies (16 atoms, 108 k-points, bands at 16 k-points, spin-polarised): 4.0 min on 16 vCPUs (AMD EPYC).", "HSE06 single point (16 atoms, 108 k-points, spin-polarised): 3.4 min on 16 vCPUs (AMD EPYC).", "Together these used 2.0 vCPU-hours."]}}